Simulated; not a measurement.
{"formula": "LaZn2Al3", "space_group": "P6/mmm", "property": "electric field gradients and quadrupole couplings", "method": {"name": "r²SCAN", "program": "dft", "known_error": "In our tests on 74 crystals, 83 quadrupole couplings of various elements lay typically 10% from the measured ones, and within 25% four times in five, though small ones can be far off."}, "notes": ["The gradients are for atoms at rest. Vzz is the tensor's principal value of largest size. A coupling is the size of eQVzz/h, for the isotope's tabulated quadrupole moment Q (Stone, IAEA, INDC(NDS)-0833, 2021)."], "caution": "Some of these results are doubtful; see the notes after them.", "values": {"sites": {"La": {"Vzz_1e21_V_per_m2": 1.71, "asymmetry": 0.0, "isotope": "139La", "quadrupole_coupling_size_MHz": 8.49, "highest_NQR_line_MHz": 1.82}, "Zn": {"Vzz_1e21_V_per_m2": -3.67, "asymmetry": 0.0, "isotope": "67Zn", "quadrupole_coupling_size_MHz": 10.8, "highest_NQR_line_MHz": 3.25}, "Al": {"Vzz_1e21_V_per_m2": -0.64, "asymmetry": 0.61, "Vzz_axis": "at right angles to c", "isotope": "27Al", "quadrupole_coupling_size_MHz": 2.27, "highest_NQR_line_MHz": 0.639}}}, "structure": {"cell": {"a": 5.611, "c": 4.184}, "sites": [["La", "1a", 0, 0, 0], ["Zn", "2c", "1/3", "2/3", 0], ["Al", "3g", 0.5, 0, 0.5]], "relaxed_in": "r²SCAN", "starting_structure": "a calculated one from the Alexandria database"}, "ground_state": {"method": "r²SCAN", "program": "dft", "energy_above_hull_meV_per_atom": 58, "magnetic_order": "none"}, "notes_on_the_results": {"notes": ["By Löwdin's projections, Al's p orbital along the axis of Vzz holds 0.86 electrons, and the two across it 0.88 each on average. These counts move charge from anions to cations, so they compare only between sites with like neighbours, and to about 0.03 electron. In our tests an imbalance of under 0.2 electron followed the gradient poorly.", "At La and Zn, a coarser mesh of k-points may change the gradient by up to a quarter, or by 0.04 × 10²¹ V/m² where it is small."]}, "run_times": {"this_property": ["r²SCAN single point with electric field gradients (6 atoms, 4,500 k-points): 9 s on 16 vCPUs (AMD EPYC).", "r²SCAN single point with electric field gradients (6 atoms, 2,160 k-points): 13 s on 4 vCPUs (AMD EPYC).", "r²SCAN single point (6 atoms, 972 k-points): 9 s on 4 vCPUs (AMD EPYC).", "Together these used 3.9 vCPU-minutes."]}}